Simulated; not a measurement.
{"formula": "CaFeTeO6", "space_group": "P312", "property": "infrared spectrum", "method": {"name": "r²SCAN+U (U = 2.5 eV on Fe), from the harmonic vibrations at Γ and the Born charges, with those charges from Berry phases, and with the electronic permittivity in PBEsol+U (U = 3.5 eV on Fe)", "program": "dft", "known_error": "In our tests of r²SCAN on 200 measured infrared and Raman lines of 41 crystals, half of the frequencies were within 1.6% and nine in ten within 7%, soft ones worst, but no intensity was compared with a measurement; none of those tests was on a magnet."}, "notes": ["By symmetry, the optical modes are 3A1, seen in Raman spectra alone; 5A2, seen in infrared spectra alone; and 8E, seen in both Raman and infrared spectra.", "Only a few kinds of bond are examined in naming a mode's motion, so it may also stretch others.", "The magnetic order has less symmetry than the atoms, and the modes are averaged over its domains, so any splitting that it causes is left out.", "The lines are at their harmonic, transverse frequencies. Stability away from Γ wasn't calculated. Intensities are areas, averaged over directions and for a mole of the formula as it's written. A relative one has the largest as 100, and is null where symmetry forbids the line. Brackets give the direction of the field that is absorbed. Only the main shares of the kinetic energy are given.", "The values leave out spin–orbit coupling.", "The remaining notes are on the crystal's structure and ground state.", "In our tests on oxides, the gap in r²SCAN with a U missed measured ones by 0.5 eV on average, and was about as often too wide as too narrow.", "r²SCAN+U can choose the wrong magnetic order, or give one to a crystal that really has none."], "caution": "The crystal's structure or ground state is in some doubt; see the notes after the results.", "structure": {"cell": {"a": 5.108, "c": 5.048}, "sites": [["Ca", "1a", 0, 0, 0], ["Fe", "1d", "1/3", "2/3", 0.5], ["Te", "1f", "2/3", "1/3", 0.5], ["O", "6l", 0.3739, 0.0032, 0.7125]], "relaxed_in": "r²SCAN+U (U = 2.5 eV on Fe)", "starting_structure": "a calculated one, made by putting other elements into a structure from the Materials Project or the Crystallography Open Database and relaxing it with the learned potential PET-OMat"}, "values": {"infrared_active_lines": 13, "strongest_line_cm-1": 479, "its_intensity_km_per_mol": 3206, "total_intensity_km_per_mol": 6676, "highest_polar_longitudinal_frequency_cm-1": 698, "lines": [{"frequency_cm-1": 176, "symmetry": "A2 (∥ c)", "relative_intensity": 0, "raman_active": false, "kinetic_energy": "Fe 53%, Te 39%"}, {"frequency_cm-1": 189, "symmetry": "A2 (∥ c)", "relative_intensity": 7, "raman_active": false, "kinetic_energy": "Ca 53%, O 46%"}, {"frequency_cm-1": 190, "symmetry": "E (⊥ c)", "relative_intensity": 9, "raman_active": true, "kinetic_energy": "Ca 86%"}, {"frequency_cm-1": 231, "symmetry": "E (⊥ c)", "relative_intensity": 0, "raman_active": true, "kinetic_energy": "O 97%"}, {"frequency_cm-1": 282, "symmetry": "E (⊥ c)", "relative_intensity": 43, "raman_active": true, "kinetic_energy": "O 82%, Te 17%"}, {"frequency_cm-1": 282, "symmetry": "A2 (∥ c)", "relative_intensity": 4, "raman_active": false, "kinetic_energy": "O 55%, Ca 33%"}, {"frequency_cm-1": 331, "symmetry": "A1", "relative_intensity": null, "raman_active": true, "kinetic_energy": "O 100%"}, {"frequency_cm-1": 362, "symmetry": "E (⊥ c)", "relative_intensity": 0, "raman_active": true, "kinetic_energy": "Fe 63%, Te 25%"}, {"frequency_cm-1": 421, "symmetry": "E (⊥ c)", "relative_intensity": 11, "raman_active": true, "kinetic_energy": "O 95%", "motion": "stretches Fe–O"}, {"frequency_cm-1": 479, "symmetry": "E (⊥ c)", "relative_intensity": 100, "raman_active": true, "kinetic_energy": "O 86%", "motion": "stretches Fe–O"}, {"frequency_cm-1": 534, "symmetry": "A2 (∥ c)", "relative_intensity": 11, "raman_active": false, "kinetic_energy": "O 78%, Fe 19%", "motion": "stretches Fe–O"}, {"frequency_cm-1": 583, "symmetry": "E (⊥ c)", "relative_intensity": 3, "raman_active": true, "kinetic_energy": "O 98%", "motion": "stretches Te–O"}, {"frequency_cm-1": 588, "symmetry": "A1", "relative_intensity": null, "raman_active": true, "kinetic_energy": "O 100%", "motion": "stretches Fe–O"}, {"frequency_cm-1": 623, "symmetry": "A2 (∥ c)", "relative_intensity": 11, "raman_active": false, "kinetic_energy": "O 83%", "motion": "stretches Te–O"}, {"frequency_cm-1": 684, "symmetry": "E (⊥ c)", "relative_intensity": 9, "raman_active": true, "kinetic_energy": "O 93%", "motion": "stretches Te–O"}, {"frequency_cm-1": 695, "symmetry": "A1", "relative_intensity": null, "raman_active": true, "kinetic_energy": "O 100%", "motion": "stretches Te–O"}]}, "ground_state": {"method": "r²SCAN+U", "program": "dft", "energy_above_hull_meV_per_atom": 33, "magnetic_order": "ferromagnetic", "kind_of_order_is_decided_in_this_method": false}, "notes_on_the_results": {"notes": ["HSE06 gave no electronic permittivity. In HSE06 the crystal doesn't keep its magnetic order. So PBEsol stood in for HSE06, with a U of 3.5 eV on Fe. In our tests PBEsol+U's value was 8 to 34% above HSE06's in seven magnets, and 81% in one with a narrow gap, so it doesn't compare well with another crystal's in HSE06.", "The Born charges, as means over directions and each element's atoms, are 2.76 for Ca, 3.50 for Fe, 5.13 for Te and −1.90 for O. A line's dipole needn't follow from the mean Born charges, since their principal values run from 1.93 to 4.29 for Fe, from 2.32 to 6.54 for Te and from −2.98 to −1.00 for O.", "The remaining notes are on the crystal's structure and ground state.", "The magnetic order is undecided, since the lowest states are too close to rank with confidence.", "A distortion to a lower symmetry strains the crystal by up to 2.7% and shifts atoms by up to 0.07 Å, which is averaged out in the structure that is given."]}, "run_times": {"this_property": ["r²SCAN+U finite-difference Γ-point phonons with their ground state (9 atoms, 360 k-points, spin-polarised): 3.7 min on 16 vCPUs (AMD EPYC).", "r²SCAN+U single point with Berry-phase polarisation, 28 runs (9 atoms, 8×8×8 k-mesh, spin-polarised): 13 to 37 s each on 16 vCPUs (AMD EPYC), summing to 12 min.", "HSE06 single point (9 atoms, 72 k-points, spin-polarised): 17 min on 16 vCPUs (AMD EPYC).", "PBEsol+U single point, 13 runs (9 atoms, spin-polarised): from 8 s (48 k-points, light settings) to 32 s (360 k-points) on 4 vCPUs (AMD EPYC), summing to 3.0 min.", "PBEsol+U search for the lowest filling of the orbitals, 2 runs (9 atoms, 3×3×3 k-mesh, spin-polarised, light settings): 7 s each on 4 vCPUs (AMD EPYC).", "PBEsol+U single point with band energies (9 atoms, 360 k-points, bands at 297 k-points, spin-polarised): 27 s on 16 vCPUs (AMD EPYC).", "PBEsol+U single point with band energies (9 atoms, 360 k-points, bands at 10 k-points, spin-polarised): 29 s on 4 vCPUs (AMD EPYC).", "PBEsol+U DFPT permittivity and Born charges with their ground state (9 atoms, 360 k-points, further k-points of its own for the field's response, spin-polarised): 82 s on 16 vCPUs (AMD EPYC).", "Together these used 9.4 vCPU-hours."]}}